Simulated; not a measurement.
{"material": "amorphous SiO₂/largely crystalline HfO₂ with an oxide layer of Hg", "family": "dipole layers between amorphous silica and largely crystalline hafnia", "design": {"dopant": "Hg", "codopant": null, "share": 50}, "added_cations_1e14_per_cm2": {"Hg": 7.26}, "method": "Learned potentials made this structure. NEP89 quenched the two films, and PET-MAD relaxed them, and then, with every mass set to 25 u, melted the middle of the stack at 5000 K, held it at 3200 K for 4.5 ps, cooled it to 1400 K in 9 ps and then to 100 K, and relaxed it. r²SCAN at 500 eV (PAW, Γ point, dipole correction) then relaxed it for up to 12 steps, towards 0.12 eV/Å. Atoms tagged 0 stayed where the potentials put them, and those tagged 2 moved as one body. The undoped stacks' and crystalline oxides' values were calculated beforehand in the DFT code, with the same PAW files. A threshold shift is the vacuum step of a blank, which is the same stack with a layer of HfO₂, less this stack's.", "check_against_measurements": "This method missed its check: for six elements, differences between mean shifts were 0.32 V off, where 0.25 was allowed and predicting no change gives 0.44. That supports a large change's direction, and not its size. The other quantities are unchecked. No measured shift was compared for Hg.", "limits": "There is no silicon channel, gate metal or fixed charge, and the layer was put at the interface by hand. The potentials have no explicit long-range electrostatics. PET-MAD's energies favour large dipoles more than r²SCAN's do, so it probably exaggerates differences between layers. The slab's free faces can set its gap. The melt's height is fixed by an assumed volume for each oxide, which the added thickness mostly repeats.", "note": "This is one small glass. Its step scatters from glass to glass by 0.6 to 1.2 V, depending on the layer, so only the mean of many is a prediction. A state's shares are as the DFT code divides it among the atoms, and another division would give other shares.", "zero_of_the_shifts": "The blank only adds HfO₂ to HfO₂, which should shift nothing, yet its vacuum step lies 0.26 ± 0.05 V from that of the stack with no layer, for an unknown cause. So the zero of these shifts is unsure by about that much, and those from the blank were mostly more negative than the measured ones.", "r2SCAN": {"vacuum_step_hafnia_less_silica_eV": -0.758, "slab_gap_eV": 2.125, "highest_filled_state_shares": {"O": 0.96, "Si": 0.0, "Hf": 0.04, "Hg": 0.0}, "lowest_empty_state_shares": {"O": 0.48, "Si": 0.02, "Hf": 0.04, "Hg": 0.46}, "threshold_shift_V": -1.064, "largest_force_left_eV_per_angstrom": 0.099, "dopants": {"Hg": {"effective_coordination_number": 2.04, "oxygen_bond_angstrom": 2.007, "share_of_its_oxygens_on_Si": 0.6, "share_of_its_oxygens_on_Hf": 0.47}}, "Si_O_Si_bridges": 39, "oxygens_on_one_Si": 18, "O_O_bonds": 0}, "structure_from_the_learned_potentials": {"cell_angstrom": [10.5, 10.5, 29.0], "elements": "O O Si O O O O O O Si Si Si Si O O Si O Si O O O Si Si O O Si O O Si O O O O Si O Si Si O O Si O O O O O O O O Si O O O Si O O O O Si Si Si Si O Si Si O O O O O Si O O Hf O O Hf O Hf Hf O O O Hf Hf O O Hf O Hf O Hf O O O Hf O Hf O O O O O Hf O O O O O O O O O O O O O O O O Hf O O Hf Hf O O O Hf O O Hf Hf O O O Hf O O Hf Hf O Hf Hf Hf O O Hg O O Hg Hg Hg Hg O O Hg Hg O O Hg", "tags": "1100100101001000111011101110101010011110011010010110010101100001001110102121212121212111222222121111122122221112111121111112112222112222122121221111111111111111", "positions_angstrom": [[8.996, 2.939, 13.184], [4.345, 8.508, 9.801], [0.344, 5.976, 6.114], [9.718, 9.804, 5.302], [3.484, 4.317, 9.939], [4.152, 6.838, 7.801], [7.251, 0.693, 5.187], [6.495, 3.561, 12.459], [0.529, 8.757, 7.421], [7.177, 0.449, 11.117], [0.458, 9.596, 8.793], [3.5, 6.407, 6.374], [5.946, 4.373, 13.75], [6.832, 5.11, 6.664], [0.654, 3.058, 7.846], [5.507, 4.121, 6.532], [6.873, 10.421, 9.632], [9.184, 8.696, 11.129], [7.908, 5.663, 9.022], [6.113, 8.684, 7.806], [8.636, 4.538, 11.2], [4.099, 3.076, 9.096], [8.908, 5.858, 10.294], [4.323, 5.068, 5.917], [10.154, 0.062, 20.133], [1.005, 9.999, 19.317], [4.573, 3.759, 14.398], [5.189, 3.599, 8.04], [1.354, 2.001, 8.863], [5.562, 2.706, 5.66], [7.198, 4.122, 14.82], [8.28, 10.356, 7.39], [5.758, 0.573, 11.914], [6.818, 10.139, 8.073], [4.544, 0.043, 5.27], [1.874, 2.428, 12.064], [5.284, 9.47, 18.632], [10.445, 6.059, 9.874], [9.784, 0.61, 15.369], [5.759, 1.071, 5.824], [3.595, 9.379, 7.421], [2.808, 7.863, 11.779], [4.901, 2.024, 10.03], [9.48, 6.137, 7.044], [1.476, 3.897, 12.697], [8.721, 3.647, 7.394], [3.735, 7.748, 5.412], [1.721, 9.088, 9.681], [0.486, 8.895, 5.787], [1.268, 2.258, 10.513], [9.642, 9.232, 9.658], [1.92, 6.02, 6.592], [4.563, 8.34, 8.225], [7.929, 1.893, 11.032], [1.916, 9.595, 5.342], [5.814, 5.97, 13.498], [0.292, 7.362, 5.218], [3.012, 8.986, 10.623], [4.397, 1.193, 11.313], [8.717, 0.44, 5.918], [3.476, 9.358, 5.792], [0.119, 4.393, 5.635], [10.071, 3.192, 6.629], [8.023, 3.244, 11.922], [9.642, 1.796, 5.917], [0.574, 0.648, 8.417], [3.338, 10.485, 11.12], [2.91, 2.137, 8.452], [3.502, 2.261, 12.154], [8.234, 5.179, 7.531], [8.091, 9.758, 11.729], [5.866, 0.78, 7.42], [6.594, 5.877, 22.287], [7.481, 0.705, 13.886], [4.845, 6.991, 21.996], [4.758, 4.496, 19.617], [6.592, 4.504, 23.759], [8.33, 2.124, 14.886], [1.346, 3.214, 23.387], [8.645, 5.763, 18.065], [3.096, 4.504, 23.758], [4.505, 5.65, 18.019], [8.345, 8.464, 23.382], [3.24, 1.708, 18.456], [1.347, 9.719, 21.8], [6.606, 5.2, 20.099], [6.416, 10.247, 15.247], [10.09, 3.124, 19.701], [3.093, 5.877, 22.284], [3.094, 9.754, 23.759], [10.095, 0.631, 22.283], [10.094, 4.507, 23.759], [3.095, 2.064, 23.813], [6.595, 7.313, 23.812], [8.154, 9.797, 19.751], [1.346, 4.468, 21.803], [10.308, 6.979, 18.299], [8.009, 3.028, 18.309], [1.33, 1.297, 13.139], [0.543, 0.099, 17.801], [8.515, 0.5, 17.936], [8.343, 4.469, 21.804], [8.345, 3.213, 23.386], [4.801, 0.481, 19.036], [10.095, 2.065, 23.811], [3.094, 7.313, 23.809], [4.845, 1.742, 21.996], [10.095, 7.316, 23.81], [10.424, 8.684, 12.171], [10.1, 5.706, 20.134], [6.769, 1.654, 16.11], [8.343, 9.718, 21.799], [1.438, 2.742, 18.068], [3.112, 3.22, 19.912], [9.029, 8.512, 18.496], [10.488, 7.778, 16.511], [8.344, 6.993, 21.995], [1.36, 5.612, 18.176], [9.817, 3.127, 16.166], [6.545, 1.523, 18.159], [3.077, 5.787, 20.147], [7.04, 0.911, 20.076], [10.02, 2.034, 17.956], [6.594, 0.628, 22.286], [2.742, 6.81, 16.255], [6.059, 9.997, 17.276], [10.094, 9.757, 23.752], [1.346, 8.464, 23.383], [4.844, 9.715, 21.802], [1.346, 1.745, 21.996], [8.449, 4.47, 19.682], [1.352, 4.195, 19.662], [4.846, 4.466, 21.801], [6.595, 2.063, 23.812], [6.595, 9.754, 23.758], [4.845, 8.461, 23.385], [3.426, 1.168, 16.562], [8.344, 1.744, 21.995], [3.094, 0.628, 22.287], [3.02, 6.878, 18.403], [1.344, 6.993, 21.994], [9.442, 9.459, 16.673], [10.094, 5.879, 22.287], [4.846, 3.212, 23.385], [2.322, 0.367, 19.689], [5.106, 2.933, 18.371], [1.702, 5.192, 9.926], [8.461, 7.24, 11.029], [4.704, 9.697, 14.396], [4.37, 6.888, 12.488], [10.09, 9.954, 13.673], [3.668, 8.345, 15.344], [3.63, 5.165, 15.446], [6.413, 8.785, 19.548], [4.026, 8.552, 18.285], [2.513, 1.225, 14.827], [7.762, 5.15, 16.418], [1.243, 8.354, 19.108], [7.89, 8.978, 15.564], [0.541, 3.641, 14.512]]}, "structure_after_r2SCAN": {"cell_angstrom": [10.5, 10.5, 29.0], "elements": "O O Si O O O O O O Si Si Si Si O O Si O Si O O O Si Si O O Si O O Si O O O O Si O Si Si O O Si O O O O O O O O Si O O O Si O O O O Si Si Si Si O Si Si O O O O O Si O O Hf O O Hf O Hf Hf O O O Hf Hf O O Hf O Hf O Hf O O O Hf O Hf O O O O O Hf O O O O O O O O O O O O O O O O Hf O O Hf Hf O O O Hf O O Hf Hf O O O Hf O O Hf Hf O Hf Hf Hf O O Hg O O Hg Hg Hg Hg O O Hg Hg O O Hg", "tags": "1100100101001000111011101110101010011110011010010110010101100001001110102121212121212111222222121111122122221112111121111112112222112222122121221111111111111111", "positions_angstrom": [[8.956, 2.944, 13.191], [4.33, 8.507, 9.801], [0.344, 5.976, 6.114], [9.718, 9.804, 5.302], [3.466, 4.38, 9.902], [4.152, 6.838, 7.801], [7.251, 0.693, 5.187], [6.466, 3.627, 12.499], [0.529, 8.757, 7.421], [7.14, 0.471, 11.119], [0.458, 9.596, 8.793], [3.5, 6.407, 6.374], [5.971, 4.497, 13.778], [6.832, 5.11, 6.664], [0.654, 3.058, 7.846], [5.507, 4.121, 6.532], [6.863, 10.429, 9.63], [9.155, 8.72, 11.125], [7.901, 5.662, 9.019], [6.113, 8.684, 7.806], [8.602, 4.561, 11.213], [4.091, 3.119, 9.106], [8.876, 5.874, 10.307], [4.323, 5.068, 5.917], [10.085, 0.258, 20.178], [0.919, 10.166, 19.35], [4.589, 3.94, 14.447], [5.189, 3.599, 8.04], [1.348, 2.007, 8.88], [5.562, 2.706, 5.66], [7.224, 4.218, 14.831], [8.28, 10.356, 7.39], [5.709, 0.558, 11.898], [6.818, 10.139, 8.073], [4.544, 0.043, 5.27], [1.838, 2.403, 12.1], [5.162, 9.662, 18.722], [10.415, 6.07, 9.901], [9.695, 0.635, 15.341], [5.759, 1.071, 5.824], [3.595, 9.379, 7.421], [2.869, 8.056, 11.883], [4.922, 2.13, 10.076], [9.48, 6.137, 7.044], [1.419, 3.849, 12.76], [8.721, 3.647, 7.394], [3.735, 7.748, 5.412], [1.707, 9.058, 9.686], [0.486, 8.895, 5.787], [1.247, 2.272, 10.53], [9.636, 9.25, 9.659], [1.92, 6.02, 6.592], [4.563, 8.34, 8.225], [7.858, 1.93, 11.044], [1.916, 9.595, 5.342], [5.892, 6.093, 13.494], [0.292, 7.362, 5.218], [3.015, 9.051, 10.612], [4.378, 1.255, 11.31], [8.717, 0.44, 5.918], [3.476, 9.358, 5.792], [0.119, 4.393, 5.635], [10.071, 3.192, 6.629], [7.979, 3.276, 11.944], [9.642, 1.796, 5.917], [0.574, 0.648, 8.417], [3.306, 10.592, 10.974], [2.911, 2.15, 8.49], [3.475, 2.286, 12.184], [8.234, 5.179, 7.531], [8.08, 9.801, 11.73], [5.866, 0.78, 7.42], [6.528, 6.052, 22.375], [7.356, 0.783, 13.924], [4.779, 7.165, 22.084], [4.689, 4.676, 19.697], [6.526, 4.678, 23.847], [8.271, 2.17, 14.906], [1.28, 3.388, 23.475], [8.61, 5.864, 18.108], [3.029, 4.679, 23.846], [4.425, 5.819, 18.089], [8.279, 8.638, 23.471], [3.156, 1.904, 18.537], [1.281, 9.893, 21.888], [6.537, 5.381, 20.176], [6.28, 10.401, 15.333], [10.006, 3.299, 19.825], [3.027, 6.052, 22.373], [3.028, 9.928, 23.847], [10.029, 0.805, 22.371], [10.028, 4.681, 23.848], [3.029, 2.238, 23.902], [6.529, 7.488, 23.9], [8.07, 9.962, 19.842], [1.28, 4.642, 21.891], [10.218, 7.139, 18.373], [7.942, 3.176, 18.4], [1.33, 1.228, 13.134], [0.433, 0.241, 17.839], [8.406, 0.633, 18.012], [8.277, 4.643, 21.892], [8.279, 3.388, 23.475], [4.705, 0.677, 19.145], [10.029, 2.24, 23.899], [3.028, 7.487, 23.898], [4.779, 1.916, 22.085], [10.029, 7.491, 23.899], [10.37, 8.697, 12.188], [10.016, 5.886, 20.213], [6.727, 1.791, 16.173], [8.277, 9.892, 21.887], [1.331, 2.912, 18.183], [3.037, 3.403, 19.99], [8.93, 8.648, 18.6], [10.356, 7.929, 16.574], [8.278, 7.167, 22.084], [1.283, 5.784, 18.263], [9.753, 3.151, 16.222], [6.457, 1.691, 18.234], [3.017, 5.969, 20.23], [6.97, 1.085, 20.15], [9.925, 2.169, 18.108], [6.528, 0.802, 22.375], [2.672, 6.931, 16.327], [5.896, 10.201, 17.348], [10.028, 9.931, 23.841], [1.28, 8.638, 23.471], [4.778, 9.89, 21.89], [1.28, 1.919, 22.084], [8.375, 4.636, 19.774], [1.267, 4.369, 19.758], [4.78, 4.64, 21.889], [6.529, 2.238, 23.901], [6.529, 9.929, 23.846], [4.779, 8.636, 23.474], [3.316, 1.389, 16.629], [8.278, 1.919, 22.084], [3.028, 0.802, 22.375], [2.937, 7.041, 18.491], [1.278, 7.168, 22.083], [9.301, 9.594, 16.746], [10.028, 6.053, 22.375], [4.78, 3.387, 23.473], [2.226, 0.54, 19.723], [5.034, 3.116, 18.445], [1.661, 5.189, 9.925], [8.419, 7.271, 11.009], [4.535, 9.887, 14.478], [4.444, 7.065, 12.546], [10.022, 9.938, 13.704], [3.555, 8.494, 15.435], [3.657, 5.336, 15.526], [6.322, 8.982, 19.602], [3.907, 8.742, 18.373], [2.442, 1.279, 14.874], [7.758, 5.205, 16.464], [1.156, 8.523, 19.165], [7.71, 9.108, 15.688], [0.48, 3.609, 14.567]]}, "run_times": ["melt and quench of 2 cells with the learned potential PET-MAD, 64 runs (160 atoms): 2,447 to 7,797 s each on 4 vCPUs (AMD EPYC, Intel Xeon).", "r²SCAN relaxation, 121 runs (160 atoms): 114 to 1,939 s each on 16 vCPUs (AMD EPYC, Intel Xeon).", "HSE06 single point, 3 runs (160 atoms): 553 to 1,151 s each on 16 vCPUs (AMD EPYC, Intel Xeon)."]}